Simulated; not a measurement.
{"formula": "CuInO2", "space_group": "R-3m", "property": "surface energy and band edges", "of": {"face": "(1 1 -2 0)", "termination": "CuInO2, with CuInO2 at 1.65 Å beneath it as cut"}, "method": {"name": "r²SCAN on a slab, with HSE06 for the band edges that are marked so", "program": "dft", "known_error": "In our tests on ten faces, ionisation energies were on average 0.4 eV off in HSE06 and 0.8 in r²SCAN, and up to 1.1 and 1.7 too low (MgO), and seven faces' affinities 0.3 and 0.4 eV off on average, and up to 0.9 and 1.2; the surface energy is untested."}, "notes": ["The band edges are the crystal's own, and leave out the face's states in the gap.", "The cut breaks 12.1 In–O (2.18 Å) bonds per nm², for the two new faces together.", "The slab is bare and stoichiometric. A learned potential (PET-OMat) chose its cut and starting positions, from which r²SCAN relaxed it, with its middle held. A reconstruction may have been missed.", "The remaining notes are on the crystal's structure and ground state.", "r²SCAN binds monovalent Cu in oxides too weakly against divalent Cu and the metal, by about 0.1 eV for each Cu atom in our test against measurement. So it makes Cu₂O unstable against CuO and Cu, though the real one is stable.", "r²SCAN puts Cu's and Ag's filled d levels too high, so such a compound's gap is typically 0.8 to 1.5 eV too narrow, and can close."], "values": {"surface_energy_J_per_m2": 1.08, "ionisation_energy_eV": 4.39, "electron_affinity_eV": 3.71, "ionisation_energy_hse06_eV": 4.96, "electron_affinity_hse06_eV": 3.27, "gap_at_face_eV": 0.44, "empty_surface_states_below_conduction_bottom_eV": 0.24, "tensile_surface_stress_averaged_over_directions_N_per_m": 0.7, "outer_atoms_move_out_from_slab_middle_A": {"Cu": -0.12, "In": -0.15, "O": -0.02}}, "structure": {"cell": {"a": 3.307, "c": 17.317}, "sites": [["Cu", "3a", 0, 0, 0], ["In", "3b", 0, 0, 0.5], ["O", "6c", 0, 0, 0.1056]], "relaxed_in": "r²SCAN", "starting_structure": "a measured one from the Crystallography Open Database", "slab": {"atoms": 44, "thickness_A": 18.2, "surface_cell": {"a": 5.73, "b": 6.08, "gamma": 71.7}}}, "ground_state": {"method": "r²SCAN", "program": "dft", "energy_above_hull_meV_per_atom": 21, "magnetic_order": "none"}, "run_times": {"this_property": ["The learned potential PET-OMat, screening and relaxations of candidate slabs, 3 runs (at most 128 atoms): from 24 s (1 face) to 2.3 min (12 faces) on 16 vCPUs, summing to 3.5 min.", "r²SCAN relaxation in a fixed cell, 8 runs (cell with vacuum): from 71 s (24 atoms, 28 k-points, 4 steps) to 8.7 min (56 atoms, 14 k-points, 5 steps) on 16 vCPUs, summing to 32 min.", "r²SCAN single point, 10 runs (cell with vacuum): from 11 s (24 atoms, 45 k-points) to 2.0 min (80 atoms, 20 k-points) on 16 vCPUs, summing to 9.0 min.", "r²SCAN single point, 6 runs: from 7 s (4 atoms, 525 k-points) to 34 s (28 atoms, 9 k-points, cell with vacuum) on 4 vCPUs (AMD EPYC), summing to 2.2 min.", "r²SCAN single point with band energies, 4 runs (cell with vacuum): from 34 s (32 atoms, 45 k-points, bands at 28 k-points) to 11 min (80 atoms, 20 k-points, bands at 20 k-points) on 16 vCPUs (AMD EPYC), summing to 17 min.", "r²SCAN single point with band energies, 2 runs (4 atoms, bands at 1 k-point): 3 s (256 k-points) and 5 s (432 k-points) on 4 vCPUs.", "HSE06 single point with band energies (4 atoms, 256 k-points, bands at 2 k-points): 22 s on 16 vCPUs (Intel Xeon).", "HSE06 single point, 3 runs (cell with vacuum): from 86 s (24 atoms, 15 k-points) to 2.0 h (56 atoms, 9 k-points) on 16 vCPUs (AMD EPYC), summing to 2.1 h.", "HSE06 single point, unfinished (56 atoms, 10 k-points, cell with vacuum): 5.0 h on 16 vCPUs (AMD EPYC).", "Together these used 130 vCPU-hours.", "These runs were for 4 cuts of its faces together."]}}